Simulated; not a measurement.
{"formula": "Rb2HgSnBr6", "space_group": "R-3", "property": "effective masses", "method": {"name": "r²SCAN+rVV10 without spin–orbit coupling or phonons, as the bare bands' conductivity masses, averaged over each edge's carriers at 300 K", "program": "The DFT code and BoltzTraP2 26.3.1", "known_error": "In our tests against HSE06 with spin–orbit coupling, r²SCAN's mean masses were 8% off for the electrons of 12 semiconductors and 13% off for the holes of nine, which were mostly too light."}, "notes": ["A carrier's mass is the harmonic mean over directions.", "The distance to the next band is the least at one k-point, among the states within 0.1 eV of the edge.", "Spin–orbit coupling on its heavy atoms can change the masses markedly.", "Coordinates of k are in the reciprocal axes of the conventional cell."], "caution": "The crystal's structure or ground state is in some doubt; see the notes after the results.", "values": {"electron_mass_mₑ": 0.26, "electron_masses_by_direction_mₑ": {"in the ab plane": 0.24, "along c": 0.34}, "electron_density_of_states_mass_mₑ": 0.59, "effective_density_of_conduction_states_at_300_K_per_cm3": 1.1e+19, "conduction_bottom_at": "zone-boundary point k = (0.5, 0, 0.5)", "distance_to_the_next_conduction_band_eV": 3.12, "hole_mass_mₑ": 0.56, "hole_masses_by_direction_mₑ": {"in the ab plane": 0.56, "along c": 0.57}, "hole_density_of_states_mass_mₑ": 3.0, "effective_density_of_valence_states_at_300_K_per_cm3": 1.3e+20, "valence_top_at": "zone-boundary point k = (0, 0.5, 1)", "distance_to_the_next_valence_band_eV": 1.48}, "structure": {"cell": {"a": 8.012, "c": 18.754}, "sites": [["Rb", "6c", 0, 0, 0.246], ["Hg", "3a", 0, 0, 0], ["Sn", "3b", 0, 0, 0.5], ["Br", "18f", 0.0069, 0.4335, 0.7494]], "relaxed_in": "r²SCAN+rVV10", "starting_structure": "a calculated one from the Open Quantum Materials Database"}, "ground_state": {"method": "r²SCAN+rVV10", "program": "dft", "energy_above_hull_meV_per_atom": 53, "magnetic_order": "none"}, "notes_on_the_results": {"notes": ["The remaining notes are on the crystal's structure and ground state.", "At its size, the gap in r²SCAN+rVV10 is typically 20 to 40% too narrow, by our tests, and can be under half the real one."]}, "run_times": {"this_property": ["r²SCAN+rVV10 single point with band energies, 6 runs (10 atoms, 4×4×4 k-mesh): from 8 s (bands at 30 k-points) to 22 s (bands at 320 k-points) on 16 vCPUs (Intel Xeon), summing to 93 s.", "BoltzTraP2, band interpolation and Boltzmann transport (10 atoms, 2 bands, 721 irreducible k-points): 20 s on 4 vCPUs (AMD EPYC).", "Together these used 26 vCPU-minutes."]}}